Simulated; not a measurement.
{"formula": "Ag2InTeSe4", "space_group": "I-4m2", "property": "optical response and colour of a metal", "method": {"name": "r²SCAN", "program": "dft", "known_error": "In our tests on 21 metals, its reflectance near 633 nm missed the measured one by 4 percentage points in the median, but by 19 to 28 in copper, TiN and AuAl₂, and in an earlier test by 38 in VN."}, "notes": ["The spectrum is that of independent particles, without local fields or spin–orbit coupling. The free electrons' damping isn't calculated, but taken as 0.1 eV. The transitions between bands are smeared by 0.1 eV, and their lifetimes, which would smooth peaks and dips, are left out.", "r²SCAN puts the filled d bands of Ag too high, so any transitions from them begin too low, in a true metal by some tenths of an eV.", "The lowest plasmon is taken as the first energy at which ε₁ rises through zero with an ε₂ under 2, or under 5 if that zero is sharp. The strongest peak of energy loss can lie far higher. Over 8 eV ε₁ often grazes zero, so the plasmon can be many eV wide, and another zero could have counted. Its energy hasn't been tested against measurement."], "structure": {"cell": {"a": 5.701, "c": 11.447}, "sites": [["Ag", "2a", 0, 0, 0], ["Ag", "2c", 0, 0.5, 0.25], ["In", "2b", 0, 0, 0.5], ["Te", "2d", 0, 0.5, 0.75], ["Se", "4e", 0, 0, 0.2557], ["Se", "4f", 0, 0.5, 0.5031]], "relaxed_in": "r²SCAN", "starting_structure": "a calculated one from the Alexandria database"}, "values": {"unscreened_plasma_energy_of_free_electrons_eV": 4.53, "least_unscreened_plasma_energy_over_polarisations_eV": 1.45, "polarisation_of_plasmon_and_onset": "across c", "lowest_plasmon_eV": 15.66, "interband_onset_eV": null, "reflectance_percent": {"450 nm": 47, "550 nm": 50, "633 nm": 52, "650 nm": 53}, "permittivity_at_633_nm": {"ε1": 4.8, "ε2": 15}, "interband_ε2": {"0.5 eV": 12, "0.75 eV": 24, "1 eV": 21, "1.25 eV": 17, "1.5 eV": 17, "2 eV": 15, "3 eV": 11, "5 eV": 7.5}, "colour_CIELAB": {"L*": 76, "a*": -1, "b*": 2, "C*": 3}, "sunlight_absorbed_by_an_opaque_piece_percent": 41, "daylight_through_a_10_nm_film_percent": 32, "width_of_hyperbolic_range_eV": 0.34, "absorption_of_a_small_sphere_in_water_um2_per_um3": {"400 to 700 nm": 21, "700 to 1350 nm": 5.5}, "mean_interband_ε2_from_800_to_2500_nm": 19}, "ground_state": {"method": "r²SCAN", "program": "dft", "energy_above_hull_meV_per_atom": 65, "magnetic_order": "none"}, "notes_on_the_results": {"notes": ["A reflectance is a flat surface's at normal incidence, and the colour is that of its mirror reflection in daylight. They and ε are means over polarisations. The film is free-standing, and the sunlight is AM1.5G. The sphere is far smaller than the wavelength, and a value for a range is a mean over photon energy.", "The crystal is so anisotropic that the film is calculated from the whole tensor of ε, and not from its mean. The film's value is the daylight that passes through flat grains which are much wider than the wavelength, averaged over all their orientations, for unpolarised light that falls face on. A single crystal 10 nm thick would pass 26 to 43%, depending on its orientation. A film whose grains are far smaller than its thickness would pass 27%, by Bruggeman's effective medium. We haven't tested either model of the grains against a measured film, and grains of a size between them can give a value outside both.", "The free electrons' plasma energy is 4.53 eV (5.5 across c and 1.5 along c). The plasmon is given for light polarised across c, where the crystal conducts best. That polarisation's ε₁ first rises through zero at 2.67 eV, but with an ε₂ of 7.8 that is too damped to count as a plasmon. The lowest zero that is sharp, or has little loss, is the plasmon at 15.66 eV.", "Up to 8 eV, the mean ε₂ of the transitions between bands has local peaks of 27 at 0.8 eV and 21 at 2.3 eV. For light polarised across c, the ε₂ of the transitions between bands is already over 1 at 0.3 eV, the lowest energy that is looked at, so no onset is given. A clear window, in which it stays under 1 just above the plasmon, is looked for only where the plasmon lies under 5 eV.", "At 633 nm, by axis, ε is −3.9 + 9.2i across c and 22 + 27i along c. Depending on the polarisation, it reflects 52% across c and 54% along c, a contrast of 2 points.", "The absorption of a small sphere of it in water has no strong, clear peak between 0.5 and 5 eV, but rises to 60 μm² per μm³ by 5 eV. The sphere's plasmon needs ε₁ near −3.5 and a small ε₂.", "From 0.34 eV to 0.68 eV the crystal is hyperbolic: ε₁ is negative for one polarisation and positive for another, and in both larger in size than ε₂. The loss matters least at 0.44 eV, where ε is −137 + 52i across c and 16 + 3.4i along c. Its lower end is set by the positive ε₁, and just beyond it ε is 7.3 + 7.6i along c. Its upper end is set by the negative ε₁, and just beyond it ε is −36 + 37i across c. The next widest such range is from 1.07 to 1.40 eV."]}, "run_times": {"this_property": ["r²SCAN single point with independent-particle optics (8 atoms, 392 k-points, 196-point k-mesh for the optics, 119 bands, k·p interpolation between the k-points): 62 s on 4 vCPUs (Intel Xeon)."]}}